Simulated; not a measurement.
{"formula": "Ti2RhAu", "space_group": "P4/mmm", "property": "electric field gradients and quadrupole couplings", "method": {"name": "r²SCAN", "program": "dft", "known_error": "These runs use the DFT code's usual PAW data, as the ground state did."}, "notes": ["The gradients are for atoms at rest. Vzz is the tensor's principal value of largest size. A coupling is the size of eQVzz/h, for the isotope's tabulated quadrupole moment Q (Stone, IAEA, INDC(NDS)-0833, 2021).", "Spin–orbit coupling is left out, which can move the gradients at and beside Au. In our tests it moved some heavy elements' by next to nothing, and Bi's in Bi₂Se₃ by over half.", "The gradients are those of the magnetic state, whose order, uneven filling of the orbitals or slight distortion can give a site a gradient or an asymmetry that the structure's symmetry forbids. Where it makes a site's atoms differ, the largest is given. An NQR line leaves out the hyperfine field of that order, which would split it.", "The remaining notes are on the crystal's structure and ground state.", "r²SCAN can give a metal moments that are too large, or that the real one lacks, and can choose the wrong order."], "caution": "Some of these results are doubtful; see the notes after them.", "values": {"sites": {"Ti": {"Vzz_1e21_V_per_m2": 1.43, "asymmetry": 0.0, "isotope": "49Ti", "quadrupole_coupling_size_MHz": 8.57, "highest_NQR_line_MHz": 1.84}, "Rh": {"Vzz_1e21_V_per_m2": 5.72, "asymmetry": 0.0}, "Au": {"Vzz_1e21_V_per_m2": -2.55, "asymmetry": 0.0, "Vzz_axis": "along c", "isotope": "197Au", "quadrupole_coupling_size_MHz": 33.7, "highest_NQR_line_MHz": 16.8}}}, "structure": {"cell": {"a": 2.934, "c": 7.358}, "sites": [["Ti", "2g", 0, 0, 0.2313], ["Rh", "1c", 0.5, 0.5, 0], ["Au", "1d", 0.5, 0.5, 0.5]], "relaxed_in": "r²SCAN", "starting_structure": "a calculated one from the Alexandria database"}, "ground_state": {"method": "r²SCAN", "program": "dft", "energy_above_hull_meV_per_atom": 48, "magnetic_order": "antiferromagnetic"}, "notes_on_the_results": {"notes": ["At Au, a coarser mesh of k-points changes the gradient by 6%.", "By Löwdin's projections in the DFT code, Au's d orbitals hold 9.59 electrons, and dxy + dx²−y² − (dxz + dyz)/2 − dz² is +0.04, with z along the axis of Vzz. These counts move charge from anions to cations, so they compare only between sites with like neighbours, and to about 0.03 electron. A positive imbalance makes Vzz more positive, but uneven p orbitals, which aren't counted, often outweigh it.", "The gradient at Au is less sure than the known error says. Those of linear gold(I) were 11 to 38% too small, and those of square-planar gold(III) up to 1.9 mm/s off, most of all where the measured one is near zero.", "At Ti and Rh, a coarser mesh of k-points may change the gradient by up to a quarter, or by 0.04 × 10²¹ V/m² where it is small."]}, "run_times": {"this_property": ["r²SCAN single point with electric field gradients (8 atoms, 3,136 k-points, spin-polarised): 1.9 min on 16 vCPUs (Intel Xeon).", "r²SCAN single point with electric field gradients on a coarser k-mesh as a check (8 atoms, 1,350 k-points, spin-polarised): 2.0 min on 4 vCPUs (Intel Xeon).", "r²SCAN single point (8 atoms, 1,734 k-points, spin-polarised): 31 s on 16 vCPUs (AMD EPYC).", "Together these used 46 vCPU-minutes."]}}